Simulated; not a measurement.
{"formula": "TlSrBr2Cl", "space_group": "Cmcm", "property": "effective masses", "method": {"name": "r²SCAN+rVV10 without spin–orbit coupling or phonons, as the bare bands' conductivity masses, averaged over each edge's carriers at 300 K", "program": "The DFT code and BoltzTraP2 26.3.1", "known_error": "Without spin–orbit coupling, masses in compounds of Tl, Pb, Bi, Po or At can be far off, and in our tests on two lead chalcogenides were about four times the measured ones or more."}, "notes": ["A carrier's mass is the harmonic mean over directions.", "The distance to the next band is the least at one k-point, among the states within 0.1 eV of the edge.", "Spin–orbit coupling on its heavy atoms can change the masses markedly.", "Coordinates of k are in the reciprocal axes of the conventional cell.", "The remaining notes are on the crystal's structure and ground state.", "Without spin–orbit coupling, the gap in r²SCAN+rVV10 of a halide of Tl or Pb is typically about 10% too narrow.", "With spin–orbit coupling a gap in r²SCAN+rVV10 is usually too narrow, so it needn't be nearer the real one than the gap without."], "values": {"electron_mass_mₑ": 0.58, "electron_masses_by_direction_mₑ": {"along a": 0.45, "along c": 0.61, "along b": 0.78}, "electron_density_of_states_mass_mₑ": 0.58, "effective_density_of_conduction_states_at_300_K_per_cm3": 1.1e+19, "conduction_bottom_at": "zone-boundary point k = (0, 1, 0)", "distance_to_the_next_conduction_band_eV": 0.88, "hole_mass_mₑ": 1.6, "hole_masses_by_direction_mₑ": {"along a": 1.4, "along b": 1.5, "along c": 1.7}, "hole_density_of_states_mass_mₑ": 1.4, "effective_density_of_valence_states_at_300_K_per_cm3": 4.2e+19, "valence_top_at": "Γ", "distance_to_the_next_valence_band_eV": 0.27}, "structure": {"cell": {"a": 4.438, "b": 14.143, "c": 10.546}, "sites": [["Tl", "4c", 0, 0.2637, 0.25], ["Sr", "4a", 0, 0, 0], ["Br", "8f", 0, 0.3591, 0.5567], ["Cl", "4c", 0, 0.9228, 0.25]], "relaxed_in": "r²SCAN+rVV10", "starting_structure": "a calculated one, made by putting other elements into a structure from the Materials Project or the Crystallography Open Database and relaxing it with the learned potential PET-OMat"}, "ground_state": {"method": "r²SCAN+rVV10", "program": "dft", "energy_above_hull_meV_per_atom": 51, "magnetic_order": "none"}, "run_times": {"this_property": ["r²SCAN+rVV10 single point with band energies, 6 runs (10 atoms, 45 k-points): from 7 s (bands at 42 k-points) to 33 s (bands at 320 k-points) on 16 vCPUs, summing to 84 s.", "BoltzTraP2, band interpolation and Boltzmann transport (10 atoms, 4 bands, 477 irreducible k-points): 10 s on 4 vCPUs (AMD EPYC).", "Together these used 23 vCPU-minutes."]}}